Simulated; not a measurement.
{"formula": "RbCeCuSe3", "space_group": "Cmcm", "property": "orbital make-up of the electronic states", "method": {"name": "r²SCAN+rVV10, with Löwdin's projections of the states", "program": "our DFT code", "known_error": "In our tests on 61 crystals, our DFT code and VASP agreed within 0.05 eV on a centre and 1 point on a share nine times in ten, but another choice of orbitals often changes a share by 10 to 60% of itself, and typically moves a centre by 0.1 eV, or by 0.3 for an early metal's d and 0.7 for a metal's p."}, "notes": ["Our DFT code projects the states on free atoms' orbitals, made orthogonal by Löwdin's method, and our own script averages over energy, so counts and shares are approximate.", "A shell's centre is the mean energy of the middle 80% of its filled states, over all its element's atoms, and its marks are the means around their 10% and 90% points. Its count includes its share of the bonds, so a formally empty shell has one too.", "Energies are from the valence-band top, and states are counted down to −12 eV, or −17 for Rb 4p, Ce 5d and Se 4p. A shell may have gaps between its marks, so its centre is a mean and needn't be a level. Weight in a distant band can pull a mark far out, and the centre too.", "The shares of the highest filled and the lowest empty state are means over any states that are degenerate with them. Those within 0.3 eV can differ, since a flatter band nearby can outweigh that state.", "The rest of the states lies in shells that aren't named, such as most elements' outer s, or in no orbital, as between the atoms. Most metals' empty p shells aren't projected on, so their neighbours' counts and shares take in part of that weight.", "The d shell of Ce is wide enough to take in part of the neighbours' states, so its weight in the filled states can be too high.", "These states are calculated without spin–orbit coupling, which would split Ce 4f, Rb 4p and Se 4p.", "The remaining notes are on the crystal's structure and ground state.", "r²SCAN leaves the 4f electron of trivalent Ce at the Fermi level, which can make an insulator a metal. A partly filled 4f shell has several states in r²SCAN, and a calculation can end in one that is up to 0.1 eV per atom above the lowest.", "r²SCAN+rVV10 puts Cu's and Ag's filled d levels too high, so such a compound's gap is typically 0.6 to 1.1 eV too narrow, and can close."], "caution": "The crystal's structure or ground state is in some doubt; see the notes after the results.", "structure": {"cell": {"a": 4.15, "b": 14.789, "c": 10.767}, "sites": [["Rb", "4c", 0, 0.2571, 0.25], ["Ce", "4a", 0, 0, 0], ["Cu", "4c", 0, 0.5346, 0.25], ["Se", "4c", 0, 0.9398, 0.25], ["Se", "8f", 0, 0.3752, 0.5626]], "relaxed_in": "r²SCAN+rVV10", "starting_structure": "a calculated one from the Alexandria database"}, "values": {"filled_shells": {"Rb 4p": {"electrons_per_atom": 6.0, "centre_eV": -10.55, "lower_mark_eV": -10.7, "upper_mark_eV": -10.5}, "Ce 5d": {"electrons_per_atom": 2.2, "centre_eV": null, "lower_mark_eV": null, "upper_mark_eV": -0.9}, "Ce 4f": {"electrons_per_atom": 1.1, "centre_eV": -0.74, "lower_mark_eV": -2.2, "upper_mark_eV": -0.2}, "Cu 3d": {"electrons_per_atom": 9.7, "centre_eV": -1.73, "lower_mark_eV": -2.9, "upper_mark_eV": -0.4}, "Se 4p": {"electrons_per_atom": 4.7, "centre_eV": -2.1, "lower_mark_eV": -3.6, "upper_mark_eV": -0.5}}, "shares_within_0.3_eV_of_the_valence_band_top_percent": {"Se 4p": 46, "Cu 3d": 35, "Ce 4f": 14, "Ce 5d": 2, "the rest": 2}, "shares_within_0.3_eV_of_the_conduction_band_bottom_percent": {"Ce 4f": 97, "Se 4p": 2, "Ce 5d": 1, "the rest": 1}, "shares_of_the_highest_filled_state_percent": {"Se 4p": 37, "Cu 3d": 32, "Ce 4f": 29, "the rest": 1}, "shares_of_the_lowest_empty_state_percent": {"Ce 4f": 98, "Cu 3d": 1, "the rest": 1}}, "ground_state": {"method": "r²SCAN+rVV10", "program": "our DFT code", "energy_above_hull_meV_per_atom": 0, "magnetic_order": "none"}, "notes_on_the_results": {"notes": ["Part of Ce 5d lies far down, among the s bands, which pull its lower mark down to −11.4 eV, and can pull its centre too, which comes out at −3.28 eV, so neither is given as a value.", "The highest energy at which Rb 4p holds most of the states is −10.38 eV, and the next band begins 5.55 eV above that.", "The remaining notes are on the crystal's structure and ground state.", "Its Ce comes out tetravalent, with no moment, which is doubtful in a compound without N, O, F or Cl: in our tests Ce was trivalent in all 30 such compounds that had a gap and a measured structure, though most of their formulas ask for that. So the real crystal, if it exists, may have moments on Ce, and then a narrower gap or none, whatever the method's usual error."]}, "run_times": {"this_property": ["Our DFT code, r²SCAN+rVV10 single point with density of states (12 atoms, 192 k-points, 1,176-point k-mesh for the density of states): 90 s on 16 vCPUs (Intel Xeon)."]}}